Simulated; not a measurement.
{"formula": "Zr3Pd4Ge4", "space_group": "Immm", "property": "plasma frequency and Fermi velocity", "method": {"name": "r²SCAN", "program": "The DFT code and BoltzTraP2 26.3.1", "known_error": "In our tests on 28 metals, its plasma frequencies missed the measured ones by 13% in the median and were mostly too high, most of all in the magnets Fe and FeSn, at 1.7 and 2.6 times the measured."}, "notes": ["BoltzTraP2 interpolated the bands from 3449 irreducible k-points. The sums over the Fermi surface are at 300 K, without spin–orbit coupling. The plasma frequency is Drude's, unscreened. All electrons are taken to have one mean free path λ, which isn't calculated. Correlations that make electrons heavier are left out."], "values": {"plasma_frequency_eV": 1.81, "rms_fermi_velocity_1e5_m_per_s": 3.14, "resistivity_times_mean_free_path_1e-16_ohm_m2": 57.7, "lowest_plasma_frequency_eV": 1.11, "highest_plasma_frequency_eV": 2.25, "resistivity_times_mean_free_path_along_best_axis_1e-16_ohm_m2": 39.7, "resistivity_times_mean_free_path_along_worst_axis_1e-16_ohm_m2": 108}, "structure": {"cell": {"a": 4.047, "b": 6.911, "c": 13.401}, "sites": [["Zr", "2a", 0, 0, 0], ["Zr", "4j", 0.5, 0, 0.3766], ["Pd", "8l", 0, 0.2956, 0.3247], ["Ge", "4h", 0, 0.1922, 0.5], ["Ge", "4i", 0, 0, 0.2129]], "relaxed_in": "r²SCAN", "starting_structure": "a calculated one from the Alexandria database"}, "ground_state": {"method": "r²SCAN", "program": "dft", "energy_above_hull_meV_per_atom": 51, "magnetic_order": "none"}, "notes_on_the_results": {"notes": ["The plasma frequency is 2.25 eV along a, 1.87 along b and 1.11 along c, with a root mean square of 1.81. On their own k-mesh, these sums have 0.22 states per eV and atom at the Fermi level.", "The resistivity times λ is 39.7 × 10⁻¹⁶ Ω m² along a, 57.0 along b and 108 along c, with a harmonic mean of 57.7."]}, "run_times": {"this_property": ["r²SCAN single point with band energies, 11 runs (11 atoms, 240 k-points): from 17 s (bands at 454 k-points) to 39 s (bands at 320 k-points) on 16 vCPUs, summing to 5.3 min.", "BoltzTraP2, band interpolation and Boltzmann transport, 4 runs (11 atoms): from 2 s (5 bands, 77 irreducible k-points) to 9 s (6 bands, 1,272 irreducible k-points) on 4 vCPUs (AMD EPYC), summing to 18 s.", "BoltzTraP2, band interpolation and Boltzmann transport (11 atoms, 6 bands, 3,449 irreducible k-points): 25 s on 32 vCPUs (AMD EPYC).", "Together these used 99 vCPU-minutes."]}}